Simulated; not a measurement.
{"formula": "CuAlS2", "space_group": "P-4m2", "property": "Seebeck coefficient against doping and temperature", "of": {"carriers": "holes"}, "method": {"name": "Boltzmann equation at a constant relaxation time, on r²SCAN's bands with spin–orbit coupling", "program": "The DFT code and BoltzTraP2 26.3.1", "known_error": "In our only tests with gaps over 1 eV in r²SCAN, on three oxides and TiCoSb, whose gaps reach 2.2 eV, it fell short of all 14 measured coefficients, typically by a third."}, "notes": ["BoltzTraP2 interpolated the bands from 178 k-points that symmetry leaves distinct, and misses further points near the edges by about 1 meV.", "Each mass is that of one parabolic band with as many holes and the same conductivity or Seebeck coefficient.", "The values without an axis are for grains of all orientations side by side.", "While one sign of carrier conducts, the coefficient depends on how the relaxation time changes with energy, and not on its length. The second set of values has scattering in proportion to the density of states, which in doped crystals missed measurements by more, nearly always falling short, and sometimes had the wrong sign.", "Doping only moves the Fermi level in the static crystal's bands, which is crude at 10²¹ per cm³. Phonon drag and polarons are left out, and whether the crystal can be so doped or so heated isn't calculated.", "The remaining notes are on the crystal's structure and ground state.", "r²SCAN puts Cu's and Ag's filled d levels too high, so such a compound's gap is typically 0.6 to 1.1 eV too narrow, and can close."], "values": {"net_doping_per_cm3": [1e+18, 1e+19, 1e+20, 1e+21], "seebeck_coefficient_microvolt_per_K": {"300 K": [579, 383, 203, 81], "600 K": [707, 509, 317, 159], "900 K": [786, 588, 392, 213]}, "seebeck_coefficient_with_scattering_by_density_of_states_microvolt_per_K": {"300 K": [476, 283, 125, 17], "600 K": [602, 404, 215, 62], "900 K": [678, 480, 286, 115]}, "seebeck_coefficient_by_axis_microvolt_per_K": {"a": {"300 K": [584, 388, 208, 86], "600 K": [717, 519, 327, 169], "900 K": [797, 599, 403, 223]}, "c": {"300 K": [570, 374, 192, 68], "600 K": [684, 486, 293, 132], "900 K": [752, 554, 358, 178]}}, "conductivity_over_relaxation_time_1e18_per_ohm_m_s": {"300 K": [0.022, 0.22, 2.1, 17], "600 K": [0.018, 0.18, 1.8, 15], "900 K": [0.015, 0.15, 1.5, 13]}, "conductivity_over_relaxation_time_by_axis_1e18_per_ohm_m_s": {"a": {"300 K": [0.022, 0.21, 2.1, 19], "600 K": [0.019, 0.19, 1.9, 17], "900 K": [0.016, 0.16, 1.6, 15]}, "c": {"300 K": [0.022, 0.22, 2.1, 14], "600 K": [0.016, 0.16, 1.6, 12], "900 K": [0.012, 0.12, 1.1, 9.4]}}, "fermi_level_below_the_valence_band_top_eV": {"300 K": [-0.1, -0.04, 0.03, 0.16], "600 K": [-0.27, -0.15, -0.03, 0.12], "900 K": [-0.49, -0.31, -0.13, 0.07]}, "conductivity_mass_in_electron_masses": {"300 K": [1.3, 1.3, 1.3, 1.6], "600 K": [1.6, 1.6, 1.6, 1.8], "900 K": [1.9, 1.9, 1.9, 2.1]}, "seebeck_mass_in_electron_masses": {"300 K": [1.9, 2.0, 2.1, 2.8], "600 K": [2.6, 2.6, 2.7, 3.3], "900 K": [3.2, 3.2, 3.3, 3.6]}, "highest_power_factor_over_relaxation_time_1e10_W_per_m_K2_s": {"300 K": 11, "600 K": 39, "900 K": 60}, "doping_at_that_power_factor_per_cm3": {"300 K": 1e+21, "600 K": 1e+21, "900 K": 1e+21}, "seebeck_coefficient_at_that_power_factor_microvolt_per_K": {"300 K": 81, "600 K": 159, "900 K": 213}, "with_a_coefficient_of_at_least_100_microvolt_per_K": {"highest_power_factor_over_relaxation_time_1e10_W_per_m_K2_s": {"300 K": 11}, "doping_at_that_power_factor_per_cm3": {"300 K": 5e+20}, "seebeck_coefficient_at_that_power_factor_microvolt_per_K": {"300 K": 101}}, "gap_of_these_bands_eV": 1.93}, "structure": {"cell": {"a": 3.709, "c": 5.326}, "sites": [["Cu", "1a", 0, 0, 0], ["Al", "1c", 0.5, 0.5, 0.5], ["S", "2g", 0, 0.5, 0.2529]], "relaxed_in": "r²SCAN", "starting_structure": "a calculated one from the Open Quantum Materials Database"}, "ground_state": {"method": "r²SCAN", "program": "dft", "energy_above_hull_meV_per_atom": 13, "magnetic_order": "none"}, "notes_on_the_results": {"notes": ["The bands have a gap of 1.93 eV, against a gap of 1.96 eV without spin–orbit coupling.", "Within 0.3 eV of their top, the valence bands have maxima at Γ (one valley), at Γ (one valley, 0.04 eV lower) and at R (2 valleys, 0.23 eV lower). Valleys with a barrier of under 15 meV between them count as one.", "The highest power factor is sought among the dopings of 10¹⁷ to 10²¹ per cm³ that give the coefficient the carriers' own sign, and leave the Fermi level within 0.5 eV of the gap. At 300, 600 and 900 K it is still rising at one of those limits. At 300 K its coefficient is under 100 μV/K in size, so the carriers' own conduction of heat would leave a poor thermoelectric.", "The remaining notes are on the crystal's structure and ground state.", "The crystal lies 13 meV per atom above another structure of this formula, a measured one (COD 9009930) in space group I-42d."]}, "run_times": {"this_property": ["r²SCAN+SOC single point with band energies, 3 runs (4 atoms, 108 k-points): from 9 s (bands at 27 k-points) to 21 s (bands at 119 k-points) on 4 vCPUs (AMD EPYC), summing to 43 s.", "BoltzTraP2, band interpolation and Boltzmann transport (4 atoms, 10 bands, 178 irreducible k-points): 6 s on 4 vCPUs (AMD EPYC).", "BoltzTraP2, band interpolation and search for valleys (4 atoms, 10 bands, 178 irreducible k-points): 5 s on 4 vCPUs (AMD EPYC).", "Together these used 3.6 vCPU-minutes."]}}